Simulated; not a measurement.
{"formula": "Sc3Sn", "space_group": "I4/mmm", "property": "electric field gradients and quadrupole couplings", "method": {"name": "r²SCAN", "program": "dft", "known_error": "In our tests on 74 crystals, none a known magnet or with a U, 83 quadrupole couplings lay typically 10% from the measured ones, but small ones can be far off, and in four salts with nearly degenerate d orbitals Fe's Mössbauer splittings were mostly 1.6 to 3 times too large."}, "notes": ["The gradients are for atoms at rest. Vzz is the tensor's principal value of largest size. A coupling is the size of eQVzz/h, for the isotope's tabulated quadrupole moment Q (Stone, IAEA, INDC(NDS)-0833, 2021). A site's number counts its element's sites in the structure's order.", "Spin–orbit coupling is left out, which can move the gradients at and beside Sn. In our tests it moved some heavy elements' by next to nothing, and Bi's in Bi₂Se₃ by over half.", "The gradients are those of the magnetic state, whose order, uneven filling of the orbitals or slight distortion can give a site a gradient or an asymmetry that the structure's symmetry forbids. Where it makes a site's atoms differ, the largest is given. An NQR line leaves out the hyperfine field of that order, which would split it."], "caution": "Some of these results are doubtful; see the notes after them.", "values": {"sites": {"Sc1": {"Vzz_1e21_V_per_m2": -4.38, "asymmetry": 0.0, "Vzz_axis": "along c", "isotope": "45Sc", "quadrupole_coupling_size_MHz": 23.3, "highest_NQR_line_MHz": 5.0}, "Sc2": {"Vzz_1e21_V_per_m2": -0.53, "asymmetry": 0.0, "Vzz_axis": "along c", "isotope": "45Sc", "quadrupole_coupling_size_MHz": 2.81, "highest_NQR_line_MHz": 0.601}, "Sn": {"Vzz_1e21_V_per_m2": 7.38, "asymmetry": 0.0}}}, "structure": {"cell": {"a": 4.331, "c": 9.803}, "sites": [["Sc", "2a", 0, 0, 0], ["Sc", "4d", 0, 0.5, 0.25], ["Sn", "2b", 0, 0, 0.5]], "relaxed_in": "r²SCAN", "starting_structure": "a calculated one from the Alexandria database"}, "ground_state": {"method": "r²SCAN", "program": "dft", "energy_above_hull_meV_per_atom": 55, "magnetic_order": "ferromagnetic", "kind_of_order_is_decided_in_this_method": false}, "notes_on_the_results": {"notes": ["At Sn, a coarser mesh of k-points may change the gradient by up to a quarter, or by 0.04 × 10²¹ V/m² where it is small.", "The remaining notes are on the crystal's structure and ground state.", "The crystal lies 55 meV per atom above another structure of this formula, one from the Materials Project in space group P6_3/mmc.", "The magnetic order is undecided, since the lowest states are too close to rank with confidence. DFT often gives a metal weak moments that the real one lacks, so this one's may not be real."]}, "run_times": {"this_property": ["r²SCAN single point with electric field gradients, 2 runs (4 atoms, spin-polarised): 12 s (4,500 k-points) and 51 s (11,664 k-points) on 16 vCPUs."]}}